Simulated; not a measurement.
{"formula": "Sc6Zn5In", "space_group": "Immm", "property": "orbital make-up of the electronic states", "method": {"name": "r²SCAN, with Löwdin's projections of the states", "program": "our DFT code", "known_error": "In our tests on 61 crystals, our DFT code and VASP agreed within 0.05 eV on a centre and 1 point on a share nine times in ten, but another choice of orbitals often changes a share by 10 to 60% of itself, and typically moves a centre by 0.1 eV, or by 0.3 for an early metal's d and 0.7 for a metal's p."}, "notes": ["Our DFT code projects the states on free atoms' orbitals, made orthogonal by Löwdin's method, and our own script averages over energy, so counts and shares are approximate.", "A shell's centre is the mean energy of the middle 80% of its filled states, over all its element's atoms, and its marks are the means around their 10% and 90% points. Its count includes its share of the bonds, so a formally empty shell has one too.", "In our tests against measurement (in arXiv:1505.05245 and arXiv:2007.11150), r²SCAN put the d states of Zn and Cd 1.6 to 3.2 eV too high.", "Energies are from the Fermi level, and states are counted down to −17 eV. A shell may have gaps between its marks, so its centre is a mean and needn't be a level. Weight in a distant band can pull a mark far out, and the centre too.", "Densities of states are of both spins, and are converged to about 5%, except beside narrow peaks and in dips. Those at the Fermi level are averaged over about 0.1 eV, so beside a steep edge they take in its tail.", "The rest of the states lies in shells that aren't named, such as most elements' outer s, or in no orbital, as between the atoms. Most metals' empty p shells aren't projected on, so their neighbours' counts and shares take in part of that weight.", "The d shell of Sc is wide enough to take in part of the neighbours' states, so its weight in the filled states and at the Fermi level can be too high.", "These states are calculated without spin–orbit coupling, which would split In 5p."], "structure": {"cell": {"a": 4.761, "b": 6.758, "c": 14.275}, "sites": [["Sc", "4g", 0, 0.2356, 0], ["Sc", "8l", 0, 0.2572, 0.3285], ["Zn", "2b", 0, 0.5, 0.5], ["Zn", "4i", 0, 0, 0.1676], ["Zn", "4j", 0.5, 0, 0.336], ["In", "2c", 0.5, 0.5, 0]], "relaxed_in": "r²SCAN", "starting_structure": "a calculated one from the Alexandria database"}, "values": {"filled_shells": {"Sc 3d": {"electrons_per_atom": 2.1, "centre_eV": -1.59, "lower_mark_eV": -4.7, "upper_mark_eV": -0.2}, "Zn 3d": {"electrons_per_atom": 9.9, "centre_eV": -7.26, "lower_mark_eV": -7.4, "upper_mark_eV": -7.1}, "In 5s": {"electrons_per_atom": 1.3, "centre_eV": -6.12, "lower_mark_eV": -7.8, "upper_mark_eV": -3.5}, "In 5p": {"electrons_per_atom": 3.1, "centre_eV": -2.34, "lower_mark_eV": -5.4, "upper_mark_eV": -0.7}}, "states_at_the_fermi_level_per_eV_per_atom": 0.74, "mean_states_per_eV_per_atom_in_ranges_from_the_fermi_level": {"−1.5 to 0 eV": 0.63, "−0.3 to 0 eV": 0.64, "0 to 0.3 eV": 0.81, "0 to 1.5 eV": 0.88}, "shares_at_the_fermi_level_percent": {"Sc 3d": 82, "In 5p": 2, "Zn 3d": 1, "the rest": 14}, "states_at_the_fermi_level_per_eV_per_atom_of_its_element": {"Sc 3d": 1.22, "Zn 3d": 0.021, "In 5s": 0.01, "In 5p": 0.2}}, "ground_state": {"method": "r²SCAN", "program": "our DFT code", "energy_above_hull_meV_per_atom": 6, "magnetic_order": "none"}, "notes_on_the_results": {"notes": ["Within 1.5 eV of the Fermi level the density of states, per eV and atom and averaged over about 0.1 eV, is highest (1.34) at the upper end of that range. Within 1.5 eV of the Fermi level it is lowest (0.31) at +0.65 eV."]}, "run_times": {"this_property": ["Our DFT code, r²SCAN single point with density of states (12 atoms, 8×8×8 k-mesh, 15×15×15 k-mesh for the density of states): 90 s on 16 vCPUs (AMD EPYC)."]}}